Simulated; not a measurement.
{"material": "amorphous Si₇₀Na₃₀ oxide", "family": "silicate glasses and oxynitrides", "design": {"base": "Si", "second": "Na", "second_percent": 30, "third": null, "third_percent": 0, "fourth": null, "fourth_percent": 0, "nitrogen": 0}, "nominal_atomic_percent": {"Na": 11.76, "O": 60.78, "Si": 27.45}, "method": "One cell of this glass, which learned potentials quenched from the melt and DFT then relaxed. One cell's values scatter about the glass's. Springs kept the hot anions from pairing. So fast a quench leaves more disorder than a real glass has, and the composition may really crystallise or unmix. VASP then calculated the cells in r²SCAN+rVV10 at one k-point, without spin. A cell counts as relaxed if no force is over 0.15 eV/Å. A learned potential proposes how the ions follow a strain or a field, and directions in which it slides are pinned. That can leave one cell's modulus a fifth too high. The moduli are Voigt's averages, an upper bound. Neighbours are counted within 1.32 times the cation's usual distance to its three nearest anions, and their means are over the cations. The mean bond length averages each kind of bond's median. The formation energy is from the elements' crystals and molecules, whose runs had their own cutoff and k-meshes, with no correction. The electrons' responses are plain r²SCAN's. The spectrum is of independent electrons on a finer mesh, with the empty bands raised by HSE06's shift. Tauc's line is fitted where α is 30,000 to 200,000 per cm, and no gap is given where it ends well below the cells' lowest transitions. The index is at 633 nm, from ε∞ in a finite field, with that spectrum's dispersion.", "check_against_measurements": {"summary": "Against measurements on dense films and bulk glasses of oxides and oxynitrides, this method's mean error, and its root-mean-square error in a change, were: density 1% low and 5% (45 cases); Young's modulus 18% low and 21% (29 cases); index 1% high and 3% (34 cases); dielectric constant κ 3% low and 37% (76 cases); Tauc gap 13% low and 23% (31 cases, and 1 with no value). Over amorphous materials of all sorts, they were 1% high and 2% for 50 bond lengths, and 1% high and 13% for 53 coordination numbers. No formation energy or thermal conductivity was compared.", "properties": {"density": {"bar": "met", "least_change_taken_as_resolved": "12%"}, "Young's modulus": {"bar": "missed, with an error in a change of 21% (23% among films), against a bar of 11% and 64% for predicting no change", "least_change_taken_as_resolved": "26%"}, "refractive index": {"bar": "missed, with an error in a change of 4.1% among films, against a bar of 3.5% and 19% for predicting no change", "least_change_taken_as_resolved": "7%"}, "dielectric constant κ": {"bar": "missed, with an error in a change of 37% (45% among films), against a bar of 15% and 90% for predicting no change", "least_change_taken_as_resolved": "57%"}, "Tauc gap": {"bar": "missed, with an error in a change of 23%, against a bar of 9% and 39% for predicting no change", "least_change_taken_as_resolved": "26%"}, "mean bond length": {"bar": "missed, with an error in a change of 2.7% among films, against a bar of 2% and 22% for predicting no change", "least_change_taken_as_resolved": "4%"}, "mean coordination number": {"bar": "missed, with an error in a change of 13% (15% among films), against a bar of 10% and 69% for predicting no change", "least_change_taken_as_resolved": "17%"}}}, "atoms_in_the_cell": {"Na": 12, "O": 62, "Si": 28}, "density_g_per_cm3": 2.326, "youngs_modulus_gpa": 56.29, "mean_coordination": 4.175, "mean_bond_length_angstrom": 1.87, "formation_energy_ev_per_atom": -2.825, "static_dielectric_constant": 4.924, "refractive_index": 1.484, "tauc_gap_ev": 6.043, "bulk_modulus_gpa": 31.967, "shear_modulus_gpa": 23.327, "electronic_dielectric_constant": 2.174, "hse06_gap_between_levels_at_gamma_ev": 4.548, "failures": [], "structure_from_the_learned_potential": {"cubic_cell_side_angstrom": 11.422, "positions_angstrom": {"Na": [[11.16, 8.98, 5.139], [3.623, 7.54, 3.522], [5.847, 2.958, 6.201], [11.106, 7.441, 2.432], [0.69, 2.032, 4.89], [9.833, 1.267, 9.753], [6.815, 10.588, 9.811], [4.592, 5.956, 7.351], [1.262, 11.041, 6.599], [7.154, 6.416, 4.361], [7.268, 8.466, 2.081], [2.424, 8.397, 6.254]], "O": [[4.794, 5.483, 0.56], [9.308, 9.098, 7.831], [0.463, 8.805, 7.285], [9.933, 6.643, 0.547], [1.605, 4.344, 4.872], [8.129, 0.741, 10.913], [10.583, 3.152, 8.413], [9.341, 11.081, 1.684], [0.446, 10.878, 2.413], [6.062, 2.2, 4.032], [2.378, 8.99, 1.938], [3.695, 9.763, 11.094], [0.15, 6.578, 4.396], [6.834, 8.36, 8.338], [2.979, 0.067, 2.552], [10.68, 1.931, 2.111], [1.864, 9.687, 4.36], [11.284, 0.285, 0.034], [2.996, 7.321, 11.399], [1.113, 9.294, 11.163], [7.501, 9.133, 5.906], [7.182, 9.946, 0.565], [6.61, 11.106, 4.424], [2.025, 0.012, 9.955], [8.339, 0.194, 6.38], [10.735, 3.932, 3.927], [5.651, 6.928, 2.656], [0.561, 4.158, 1.681], [7.377, 5.839, 0.898], [5.481, 7.341, 10.291], [1.837, 1.933, 1.128], [6.071, 4.286, 2.491], [8.589, 1.361, 4.093], [8.258, 7.165, 10.098], [4.11, 4.006, 4.202], [3.713, 5.57, 9.54], [3.362, 10.301, 7.059], [9.89, 2.293, 6.109], [10.749, 7.802, 9.605], [7.024, 0.789, 1.992], [10.851, 4.782, 6.316], [8.47, 4.172, 7.319], [1.691, 1.879, 6.842], [6.685, 5.74, 8.572], [4.203, 2.402, 2.179], [5.98, 10.949, 7.074], [8.846, 6.78, 2.889], [10.119, 5.264, 9.799], [9.353, 4.317, 1.725], [3.373, 6.308, 5.459], [10.762, 0.022, 5.167], [2.48, 4.115, 11.253], [11.074, 10.396, 9.25], [4.626, 11.335, 9.2], [0.123, 3.125, 10.765], [3.509, 3.938, 6.667], [3.988, 0.852, 0.145], [3.1, 2.967, 8.953], [4.307, 1.488, 7.145], [8.337, 6.805, 6.807], [6.374, 5.148, 6.055], [1.207, 4.815, 9.073]], "Si": [[3.279, 1.286, 1.526], [2.65, 4.333, 9.656], [1.267, 3.304, 0.514], [2.56, 8.836, 0.33], [7.471, 5.429, 7.138], [10.775, 0.357, 1.608], [9.956, 3.622, 6.975], [9.797, 6.751, 10.355], [1.901, 10.293, 2.916], [6.816, 7.125, 9.419], [8.039, 8.349, 7.217], [11.225, 4.135, 9.519], [5.948, 5.705, 1.697], [0.124, 5.082, 4.843], [9.472, 0.882, 5.399], [7.891, 11.341, 0.822], [10.837, 8.961, 8.429], [8.854, 5.88, 1.598], [7.071, 10.718, 5.926], [0.664, 10.702, 10.472], [10.616, 3.549, 2.369], [7.102, 1.004, 3.559], [4.447, 11.3, 7.538], [3.017, 2.505, 7.357], [5.1, 3.234, 3.208], [4.237, 6.44, 10.835], [3.127, 4.758, 5.271], [3.584, 11.233, 10.412]]}}, "structure_relaxed_by_dft": {"cubic_cell_side_angstrom": 11.361, "positions_angstrom": {"Na": [[11.09, 8.901, 5.105], [3.561, 7.508, 3.521], [5.814, 2.938, 6.201], [11.027, 7.505, 2.428], [0.694, 2.036, 4.831], [9.82, 1.251, 9.641], [6.842, 10.58, 9.676], [4.572, 5.944, 7.341], [1.27, 10.961, 6.488], [7.079, 6.493, 4.392], [7.175, 8.448, 2.039], [2.417, 8.327, 6.218]], "O": [[4.76, 5.442, 0.575], [9.26, 9.049, 7.772], [0.479, 8.742, 7.223], [9.903, 6.638, 0.567], [1.591, 4.34, 4.851], [8.124, 0.775, 10.83], [10.519, 3.122, 8.384], [9.269, 10.998, 1.669], [0.444, 10.798, 2.38], [6.036, 2.178, 4.037], [2.351, 8.909, 1.934], [3.689, 9.698, 11.059], [0.124, 6.57, 4.371], [6.78, 8.298, 8.266], [2.98, 0.041, 2.536], [10.605, 1.916, 2.104], [1.859, 9.621, 4.356], [11.213, 0.297, 0.02], [2.94, 7.253, 11.308], [1.1, 9.255, 11.094], [7.458, 9.034, 5.833], [7.102, 9.917, 0.494], [6.596, 11.008, 4.35], [2.045, 0.028, 9.909], [8.317, 0.149, 6.319], [10.653, 3.909, 3.931], [5.589, 6.916, 2.662], [0.565, 4.137, 1.715], [7.334, 5.855, 0.901], [5.441, 7.31, 10.247], [1.828, 1.904, 1.134], [6.064, 4.273, 2.502], [8.552, 1.357, 4.055], [8.221, 7.187, 10.063], [4.1, 3.997, 4.215], [3.709, 5.514, 9.474], [3.334, 10.223, 7.028], [9.876, 2.244, 6.074], [10.712, 7.779, 9.552], [6.978, 0.816, 1.947], [10.783, 4.762, 6.304], [8.397, 4.088, 7.257], [1.652, 1.855, 6.794], [6.681, 5.685, 8.569], [4.173, 2.404, 2.199], [5.957, 10.874, 7.002], [8.785, 6.782, 2.907], [10.043, 5.251, 9.75], [9.291, 4.312, 1.717], [3.356, 6.302, 5.465], [10.726, 11.348, 5.073], [2.473, 4.096, 11.214], [11.029, 10.369, 9.163], [4.638, 11.255, 9.147], [0.107, 3.119, 10.738], [3.472, 3.923, 6.667], [4.009, 0.857, 0.152], [3.063, 2.903, 8.93], [4.28, 1.469, 7.099], [8.317, 6.731, 6.787], [6.309, 5.137, 6.037], [1.196, 4.791, 9.026]], "Si": [[3.279, 1.275, 1.527], [2.635, 4.289, 9.61], [1.261, 3.286, 0.538], [2.536, 8.77, 0.325], [7.425, 5.371, 7.118], [10.703, 0.346, 1.592], [9.904, 3.575, 6.939], [9.753, 6.744, 10.313], [1.89, 10.219, 2.908], [6.782, 7.093, 9.386], [8.002, 8.278, 7.166], [11.151, 4.118, 9.483], [5.911, 5.69, 1.708], [0.106, 5.071, 4.828], [9.446, 0.853, 5.343], [7.836, 11.295, 0.783], [10.793, 8.922, 8.366], [8.808, 5.883, 1.61], [7.044, 10.625, 5.857], [0.67, 10.667, 10.398], [10.54, 3.532, 2.371], [7.068, 0.997, 3.518], [4.429, 11.223, 7.49], [2.981, 2.474, 7.325], [5.085, 3.23, 3.219], [4.209, 6.388, 10.776], [3.11, 4.749, 5.272], [3.603, 11.167, 10.367]]}}, "run_times": ["melt and quench on the learned potential PET-MAD-S 1.6 (with VASP's single points, to correct its pressure), 6 runs (102 atoms): 3,585 to 5,004 s each on 4 vCPUs (AMD EPYC, Intel Xeon).", "r²SCAN+rVV10 relaxation in VASP, 6 runs (102 atoms): 638 to 1,547 s each on 16 vCPUs (AMD EPYC, Intel Xeon).", "r²SCAN response to a field in VASP, 4 runs (102 atoms): 1,734 to 2,441 s each on 16 vCPUs (AMD EPYC).", "r²SCAN response to a field in VASP (again, by damped steps, as the Born charges had missed their sum rule), 2 runs (102 atoms): 2,360 to 3,085 s each on 16 vCPUs (AMD EPYC).", "r²SCAN+rVV10 force constants in VASP, 4 runs (102 atoms): 870 to 1,623 s each on 16 vCPUs (AMD EPYC, Intel Xeon).", "r²SCAN+rVV10 elastic constants in VASP, 6 runs (102 atoms): 1,484 to 4,879 s each on 16 vCPUs (AMD EPYC, Intel Xeon).", "HSE06 levels in VASP, 4 runs (102 atoms): 142 to 155 s each on 16 vCPUs (AMD EPYC, Intel Xeon).", "r²SCAN optical spectrum in VASP, 4 runs (102 atoms): 562 to 1,079 s each on 16 vCPUs (AMD EPYC)."]}